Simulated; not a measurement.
{"what": "Modifying a surface, as before an etch: added HF, on α-quartz SiO₂(10-10) with 7.6 vicinal silanols per nm²", "coverage": "6 HF molecules in the cell, which is 4.6 per nm², or 6/5 for each (1×1) cell of the unreconstructed face", "series": "The coverage changes, through 1, 2, 4, 6 and 8 in the cell.", "method": "Plane-wave PAW DFT in our DFT code, with a smooth cutoff centred on 570 eV, a Γ-centred 2×2 mesh, a dipole correction, and Gaussian smearing of 0.02 eV, extrapolated to zero. Slabs and gases were relaxed in r²SCAN+rVV10. RPBE, rev-vdW-DF2 and HSE06 are single points on the r²SCAN+rVV10 structures and lattice, and of those only rev-vdW-DF2 has dispersion. The cell keeps the untreated lattice, so a modified layer can be strained. Energies have no zero-point, thermal or spin–orbit terms, and none is a barrier. Each slab's energy had a search for lower electronic states, spin-polarised ones included (a lighter one in HSE06). Each gas is the lowest of a few shapes, in each functional's own lowest spin, which needn't be the measured ground state.", "starting_surface": "H₂₀O₇₀Si₃₀, over 130.8 Å². The slab was cut from the bulk crystal, with six planes of Si. Its lowest layers are held at the bulk's places, and their cut bonds are capped with OH. Its top was annealed with the learned potential PET-MAD-S 1.6, and r²SCAN+rVV10 then chose among several forms.", "search": "Basin hopping with short anneals, on the learned potentials PET-MAD-XS and PET-MAD-S (1.6), which have no spin, tried 10,672 structures, with the added atoms on the surface, in its bonds and beneath it. The lowest structures with other added elements were also tried here, first on a learned potential. The surface's own atoms could move, but none was added or lost. A structure didn't count if a molecule had come off (but for a hydride that hydrogen bonds hold), if two like added atoms had bonded, if one lay among the held atoms, or if it stood over 6 Å above the starting top. DFT calculated 16 of them and relaxed 12, with PET-MAD-S choosing the optimiser's steps. The lowest in this cell needn't be the real surface's form, nor one that it can reach.", "known_errors": "This surface's values haven't been checked against measurements. On elemental metals, r²SCAN+rVV10 overbound 14 measured adatoms by a mean 12% of their bonds (0.41 eV), and RPBE erred by 5%. Against nine measured enthalpies of reactions among main-group gases, the bare electronic energies were off by a mean 2% (0.16 eV) in r²SCAN+rVV10, 8% in RPBE, 5% in rev-vdW-DF2 and 2% in HSE06. Against four of tungsten's fluorides, which also lack spin–orbit coupling, r²SCAN+rVV10 overbound by a mean 7% (0.9 eV). Removal energies haven't been checked against measurements, and aren't etch rates. They can jump by several eV between coverages, with how well the hole heals. Of about 1,600 whose remaining atoms another calculation also reached, a fifth were over 10% lower with the rest in its lowest known form. RPBE's removal energies can be far below the others'. In one test each on Si, TiN and HfO₂, relaxing the slabs in RPBE at its own volume raised them by 1, 5 and 19% (up to 0.65 eV), which closed under a fifth of that difference. A second search, twice as hard and from another seed, ended over 0.05 eV a cell above or below the first in 3 of 78 plain overlayers, and in 33 of 76 rebuilt layers. Those 33 differed by a median 3% of the mean reaction energy (0.04 eV), and four by over 10%. On the same structures and one k-point, VASP differed from our DFT code by a mean 0.7% in both 173 reaction energies (0.01 eV) and 100 removal energies (0.03 eV).", "lowest_structure_in_r²SCAN+rVV10": "The added atoms lie on the surface, and break none of its back bonds. Still whole: 1 of the 6 HF. Formed, and still on the surface: 3 H₂O and 1 H₃O⁺.", "reaction_energies_eV (negative is downhill)": [{"reaction": "HF(g) → HF(surface, split or whole)", "mean_from_the_starting_surface": {"r²SCAN+rVV10": -0.85, "RPBE": -0.55, "rev-vdW-DF2": -0.77, "HSE06": -0.7}, "methods_on_its_sign": "they agree", "mean_from_4_to_6_in_the_cell": {"r²SCAN+rVV10": -0.84, "RPBE": -0.67, "rev-vdW-DF2": -0.84, "HSE06": -0.77}}], "taking_off_an_atom": {"about": "The energy to take one atom of the surface into the gas, alone or with ligands from within 5 Å. PET-MAD-S ranked up to 12 unlike atoms that have enough within that reach, mostly with only their own and the nearest others, and DFT relaxed what the easiest of those left behind. That had no further search, so each value is an upper bound on its reaction's energy in this cell. A lone atom was taken from a modified site. Bonds and moves are net changes, since a like atom can drop into the hole. Only these products were tried.", "from_this_surface": [{"leaves_as": "SiF₄(g)", "its_unpaired_electrons_in_r²SCAN+rVV10": 0, "energy_eV": {"r²SCAN+rVV10": 2.93, "RPBE": 2.37, "rev-vdW-DF2": 2.77, "HSE06": 2.58}, "methods_on_the_sign": "they agree", "bonds_cut": {"Si–O": 3, "Si–F": 3}, "net_bonds_gained_by_the_rest": {"Si–O": 3, "O–H": -1}, "its_ligands": "It had 1 of its 4 ligands, and took 3 from other atoms.", "atoms_tried": 3, "largest_move_of_the_rest_Å": 5.6}, {"leaves_as": "H₂O(g)", "its_unpaired_electrons_in_r²SCAN+rVV10": 0, "energy_eV": {"r²SCAN+rVV10": 0.48, "RPBE": 0.48, "rev-vdW-DF2": 0.51, "HSE06": 0.5}, "methods_on_the_sign": "they agree", "its_ligands": "It had 2 of its 2 ligands already.", "atoms_tried": 12, "largest_move_of_the_rest_Å": 1.16}]}, "the_modified_layer": {"about": "All in r²SCAN+rVV10, as means over each group. For the surface's own atoms, two numbers are the values before and after the modification. Bonds are judged by distance. A back bond joins two of the starting surface's atoms, other than H and terminal groups, and counts as broken once it's 25% longer or another atom has gone into it. ICOHP (more negative for a stronger covalent bond, and not a bond energy) and the bond order ICOBI come from our DFT code's own, still provisional projection, and compare only between bonds of the same elements. Bader's charges are left out where their basins are in doubt. Löwdin's depend on the projection, and show only trends.", "added_atoms": [{"atoms": "4 F, bonded to 1 Si", "height_over_those_Å": 1.25, "Bader_charge_e": -0.87, "Löwdin_charge_e": -0.48, "F–Si": {"length_Å": 1.581, "ICOHP_eV": -9.0, "ICOBI": 0.66}}, {"atoms": "2 F, bonded to 1 H", "height_over_those_Å": -0.02, "Bader_charge_e": -0.78, "Löwdin_charge_e": -0.52, "F–H": {"length_Å": 1.14, "range_Å": [1.1, 1.18], "ICOHP_eV": -5.72, "ICOBI": 0.39}}, {"atoms": "5 H, bonded to 1 O", "height_over_those_Å": -0.39, "Bader_charge_e": 0.64, "Löwdin_charge_e": 0.42, "H–O": {"length_Å": 0.997, "range_Å": [0.96, 1.08], "ICOHP_eV": -8.79, "ICOBI": 0.71}}, {"atoms": "1 H, bonded to 2 F", "height_over_those_Å": 0.02, "Bader_charge_e": 0.74, "Löwdin_charge_e": 0.46, "H–F": {"length_Å": 1.14, "range_Å": [1.1, 1.18], "ICOHP_eV": -5.72, "ICOBI": 0.39}}], "lowest_and_highest_added_atom_over_the_starting_top_Å": [-0.6, 2.5], "mean_distance_to_the_nearest_like_added_atom_Å": {"F": 2.63, "H": 2.46}, "the_surface's_atoms": [{"atoms": "3 lifted O, bonded to 1 H of the added atoms", "rise_Å": 2.14, "Bader_charge_e": [-1.47, -1.21], "change_of_Löwdin_charge_e": 0.08}, {"atoms": "1 lifted O, bonded to 2 H of the added atoms", "rise_Å": 2.74, "Bader_charge_e": [-1.49, -1.26], "change_of_Löwdin_charge_e": 0.19}, {"atoms": "4 Si, bonded to 1 F of the added atoms", "rise_Å": -0.14, "Bader_charge_e": [3.36, 3.37], "change_of_Löwdin_charge_e": 0.08, "back_bonds_an_atom": {"before": 3.0, "kept": 3.0}, "kept_back_bonds": {"to": "O", "length_Å": [1.616, 1.606], "ICOHP_eV": [-9.04, -9.22], "ICOBI": [0.753, 0.773]}}], "broken_back_bonds_in_the_cell": 0, "held_by_hydrogen_bonds_alone": {"H₂O": 3, "H₃O⁺": 1, "HF₂⁻": 1}}, "levels_eV": {"about": "The edges are the highest filled and lowest empty levels on the mesh, from the vacuum over the top face. The whole slab's are often states of its untreated back, so the upper half's take only levels with a third or more of their weight above about the starting slab's middle, and can jump by 1 eV or more as a level crosses that share. They are a thin slab's, which may be surface states, and aren't the bulk's ionisation energy or electron affinity.", "edges": {"r²SCAN+rVV10": {"before": {"whole_slab": [-8.49, -2.05], "upper_half": [-8.49, -2.05]}, "after": {"whole_slab": [-8.4, -2.23], "upper_half": [-8.4, -1.66]}}, "HSE06": {"before": {"whole_slab": [-9.4, -1.85], "upper_half": [-9.4, -1.43]}, "after": {"whole_slab": [-9.35, -2.08], "upper_half": [-9.35, -1.51]}}}, "rise_of_the_vacuum_level_over_the_held_atoms'_potential": {"r²SCAN+rVV10": 0.23, "RPBE": 0.22, "rev-vdW-DF2": 0.22, "HSE06": 0.25}}, "other_structures": {"others_that_r²SCAN+rVV10_relaxed_to_within_0.01_to_0.2_eV_a_cell": 4, "some_with_other_sites_or_bonds (which needn't be the next lowest)": [{"r²SCAN+rVV10_energy_above_this_one_eV_a_cell": 0.28, "added_atoms": "4 H bonded to 1 O; 3 F bonded to 1 H; 3 F bonded to 1 Si; 1 H bonded to 1 F; 1 H bonded to 2 F. Broken bonds of the surface's own: 0."}, {"r²SCAN+rVV10_energy_above_this_one_eV_a_cell": 0.41, "added_atoms": "5 H bonded to 1 O; 4 F bonded to 1 Si; 1 F bonded to 1 H; 1 F held by hydrogen bonds alone; 1 H bonded to 1 F. Broken bonds of the surface's own: 1."}]}, "structure": {"about": "Relaxed in r²SCAN+rVV10, in Cartesian Å, and without its 65 deepest atoms.", "cell": [[11.121, 0.0, 0.0], [0.937, 11.766, 0.0], [0.0, 0.0, 29.0]], "added": ["H 8.09 0.95 13.52", "H 2.34 0.11 13.47", "H 6.44 1.09 13.35", "F 9.22 0.03 12.96", "H 10.12 10.66 12.62", "F 10.13 9.63 12.25", "H 8.26 4.03 12.12", "H 6.53 11.68 11.99", "F 4.05 10.67 11.00", "F 5.64 3.60 10.98", "F 4.95 6.24 10.43", "F 2.32 1.55 10.42"], "others": ["O 7.33 1.55 13.75", "H 7.49 2.49 13.38", "O 2.81 0.89 13.15", "H 4.44 0.54 12.94", "O 7.69 3.93 12.91", "O 5.41 0.34 12.85", "H 6.83 4.27 12.62", "H 2.45 1.04 12.27", "H 9.73 0.94 11.80", "H 8.91 8.77 11.56", "H 11.28 9.02 11.28", "O 1.44 6.02 11.08", "H 1.18 6.96 11.03", "O 8.17 8.44 11.00", "O 9.99 1.43 10.98", "H 9.53 3.00 10.72", "H 7.62 10.03 10.66", "O 9.19 3.92 10.60", "O 0.72 8.61 10.59", "O 7.40 10.98 10.55", "O 9.50 6.39 9.86", "O 2.62 4.04 9.84", "O 6.87 1.66 9.83", "O 0.99 11.12 9.82", "O 5.24 8.73 9.81", "Si 1.59 5.28 9.67", "Si 8.47 7.61 9.64", "Si 10.12 0.55 9.63", "Si 4.22 9.94 9.60", "Si 5.85 2.87 9.60", "Si 9.75 4.86 9.40", "Si 1.22 9.58 9.38", "Si 7.12 0.12 9.37", "Si 5.49 7.21 9.32", "Si 2.86 2.55 9.31", "O 9.64 11.66 9.18", "O 7.06 6.99 9.12", "O 2.80 9.36 9.12", "O 11.32 4.65 9.12", "O 4.43 2.29 9.11", "O 4.79 11.01 8.55", "O 6.43 3.94 8.55", "O 2.18 6.30 8.54", "O 9.04 8.64 8.54", "O 10.65 1.59 8.51", "O 8.96 4.57 8.01", "O 11.57 9.25 8.00", "O 2.07 2.22 7.96", "O 7.32 11.62 7.96", "O 4.70 6.91 7.95", "Si 7.58 4.01 7.40", "Si 10.18 8.70 7.40", "Si 3.29 6.35 7.39", "Si 5.91 11.06 7.39", "Si 0.67 1.65 7.37"]}, "beyond_DFT": {"method": "The RPA is exact exchange and the random-phase approximation's correlation on PBEsol's orbitals, in our DFT code, as single points without spin on the r²SCAN+rVV10 structures, and rSE adds renormalised single excitations. The slabs have one shifted k-point, or 2×2 where that needed a large correction, and 10 Å or more of vacuum, and the response a cutoff of 200 eV, with our DFT code's own corrections for the mesh and that cutoff. A 2×2 mesh moved three such energies by at most 2%, and six with large corrections by 1 to 22% (about 0.02 eV at most). 400 eV moved three on Si(100) by about 1%. These values haven't been checked against measurements.", "k_mesh": "1×1", "reaction": "HF(g) → HF(surface, split or whole)", "mean_from_the_starting_surface_eV": {"RPA": -0.69, "RPA+rSE": -0.8}}, "run_times": ["r²SCAN+rVV10 relaxation of the starting surface in our DFT code, with other functionals' single points (120 atoms): 678 s on 16 vCPUs (Intel Xeon).", "r²SCAN+rVV10 relaxations of a gas in our DFT code, with other functionals' single points, 3 runs (2 to 5 atoms): 69 to 1,851 s each on 8 vCPUs (AMD EPYC).", "relaxations with the treatment undone, on the learned potential PET-MAD-S (1.6): 28 s on 16 vCPUs (AMD EPYC 9755).", "HSE06 single points in our DFT code, from r²SCAN+rVV10's states, 2 runs (120 to 132 atoms): 42 to 72 s each on one H100.", "basin hopping on the learned potentials PET-MAD-XS and PET-MAD-S (1.6), 2 runs (132 atoms): 2,840 to 6,549 s each on 16 vCPUs (AMD EPYC, Intel Xeon).", "r²SCAN+rVV10 relaxations of a coverage's candidates in our DFT code, with other functionals' single points (132 atoms): 3,887 s on 16 vCPUs (Intel Xeon).", "relaxations with a learned potential, and not DFT (132 atoms): 2 s on one shared H100.", "r²SCAN+rVV10 relaxations of the surfaces that products leave behind, in our DFT code, with other functionals' single points (129 atoms): 1,379 s on 16 vCPUs (Intel Xeon 6975P-C).", "the RPA on PBEsol's orbitals, in our DFT code, 2 runs (120 to 132 atoms): 51 to 53 s each on one H100.", "the RPA on PBEsol's orbitals, in our DFT code (2 atoms): 10 s on one H200."]}